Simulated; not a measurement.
{"formula": "CuNiPdSe4", "space_group": "Imma", "property": "plasma frequency and Fermi velocity", "method": {"name": "r²SCAN", "program": "The DFT code and BoltzTraP2 26.3.1", "known_error": "In our tests on 28 metals, its plasma frequencies missed the measured ones by 13% in the median and were mostly too high, most of all in the magnets Fe and FeSn, at 1.7 and 2.6 times the measured."}, "notes": ["BoltzTraP2 interpolated the bands from 343 irreducible k-points. The sums over the Fermi surface are at 300 K, without spin–orbit coupling. The plasma frequency is Drude's, unscreened. All electrons are taken to have one mean free path λ, which isn't calculated. Correlations that make electrons heavier are left out.", "These are the figures of the magnetic order that is given, and can change much with that order.", "The remaining notes are on the crystal's structure and ground state.", "Without a U, r²SCAN can turn an insulating sulfide or selenide with moments into a metal, as r²SCAN did GaV₄S₈ in our tests, though most such metals had no gap in HSE06 either.", "r²SCAN can give a metal moments that are too large, or that the real one lacks, and can choose the wrong order."], "values": {"plasma_frequency_eV": 2.48, "rms_fermi_velocity_1e5_m_per_s": 3.3, "resistivity_times_mean_free_path_1e-16_ohm_m2": 28.6, "lowest_plasma_frequency_eV": 2.4, "highest_plasma_frequency_eV": 2.61, "resistivity_times_mean_free_path_along_best_axis_1e-16_ohm_m2": 26.2, "resistivity_times_mean_free_path_along_worst_axis_1e-16_ohm_m2": 30.5, "spin_polarisation_of_current_percent": 59}, "structure": {"cell": {"a": 7.167, "b": 7.337, "c": 10.328}, "sites": [["Cu", "4e", 0, 0.25, 0.6326], ["Ni", "4c", 0.25, 0.25, 0.25], ["Pd", "4a", 0, 0, 0], ["Se", "8h", 0, 0.0243, 0.2434], ["Se", "8i", 0.239, 0.25, 0.013]], "relaxed_in": "r²SCAN", "starting_structure": "a calculated one from the Alexandria database"}, "ground_state": {"method": "r²SCAN", "program": "dft", "energy_above_hull_meV_per_atom": 0, "magnetic_order": "ferromagnetic"}, "notes_on_the_results": {"notes": ["The plasma frequency is 2.61 eV along b, 2.43 along a and 2.40 along c, with a root mean square of 2.48.", "The resistivity times λ is 26.2 × 10⁻¹⁶ Ω m² along b, 29.6 along a and 30.5 along c, with a harmonic mean of 28.6.", "The mean plasma frequency is 2.21 eV for the majority spin and 1.12 eV for the minority spin, which add in squares. In these sums the two spins have 0.31 and 0.11 states per eV and atom, with root-mean-square velocities of 3.43 and 2.91 × 10⁵ m/s. With one relaxation time, the current's spin polarisation is 59%, in favour of the majority spin."]}, "run_times": {"this_property": ["r²SCAN single point with band energies, 5 runs (14 atoms, 384 k-points, spin-polarised): from 45 s (bands at 125 k-points) to 69 s (bands at 320 k-points) on 16 vCPUs, summing to 4.7 min.", "BoltzTraP2, band interpolation and Boltzmann transport, 3 runs (14 atoms, 16 bands): from 5 s (343 irreducible k-points) to 8 s (125 irreducible k-points) on 4 vCPUs (Intel Xeon), summing to 21 s.", "Together these used 76 vCPU-minutes."]}}